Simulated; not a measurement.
{"subject": "A step of wet etching: the Si–F bond of Si(OSiH₃)₂(OH)–F, attacked in water by water, with 3 further water molecules", "context": "The cluster is a free molecule that stands for one site of fluorinated SiO₂, with no lattice to hold it. The etchant is met in rinses and every aqueous bath. Clusters and etchants are crossed systematically, so this needn't be a workable etch, and one step's rate isn't a film's etch rate.", "cluster_smiles": "O[Si:1](O[SiH3])(O[SiH3])[F:2]", "etchant_smiles": "[OH2:3]", "numbered_atoms": "1 is the centre, 2 leaves it, and 3 or an atom like it attacks. Protons on N, O, S and halogens are free to move, so the names are of the starting forms.", "total_charge": 0, "method": {"search": "A learned potential (OrbMol-v2), with a correction for the solvent that we fitted to DFT, searched at random for the complexes, intermediates and saddles, with protons passing directly or by way of the other molecules. It kept only paths on which the named etchant breaks the named bond, though a water may bind the centre too, and which leave the cluster's other bonds whole. So an attack by another of the molecules, on another bond or on a capping group may be faster. Most of that search ran on a quicker network that we taught to copy the potential, which then refined the lowest. All structures are closed shells, so no path by way of radicals, or of the solid's own electrons and holes, was searched.", "structures_and_vibrations": "B3LYP-D4 in PySCF, in a C-PCM continuum of water with SMD's radii (but at least 2 Å for metals), then converged the lowest candidates, followed each saddle downhill to both its ends by relaxations in short steps, and gave the vibrations, by differences of its forces. Its basis is def2-SVP on H to F, and def2-TZVP on heavier atoms without the main groups' f functions, with diffuse functions on N, chalcogens and halogens. Every structure, vibration and energy here is from DFT or beyond. ", "energies": "Final energies are single points by PySCF, in the def2-TZVPD basis with density fitting, in SMD's continuum of water at 25 °C, with SMD18's radii for Br and I and at least 2 Å for each metal. Elements past Kr have def2's scalar-relativistic core potentials, and there is no other relativity, no spin–orbit coupling and no counterpoise correction. The second continuum is C-PCM, with 1.2 times the van der Waals radii (1.32 Å for H, and at least 2.4 Å for metals) and no surface tensions. The values in a vacuum are on the same structures. There most ions with two or more negative charges don't bind their last electrons, which only the basis holds in. CCSD(T) is a composite estimate of its basis limit in a vacuum, with ωB97M-V's solvation energy added: Hartree–Fock in quadruple zeta, MP2's correlation extrapolated from triple and quadruple zeta (both by PySCF), and Psi4's DLPNO-CCSD(T) less its local MP2 in triple zeta, with its normal cut-offs, but for a tight one on pairs and looser ones on triples. The bases are jun-cc-pV(n+d)Z for H, B to F and Al to Cl, cc-pwCVnZ for the d block, and aug-cc-pwCVnZ less its highest diffuse shell for the heavier p block, with core potentials from Cu on. The d block's outer cores and the heavier p block's d shells are correlated, and other cores are frozen. On 14 small reactions of ours, the local approximation was 0.014 eV (0.6% of their mean size) from canonical CCSD(T) on average, and at most 0.04 eV (3%), and bound every complex a little too weakly.", "charges_and_bond_orders": "Charges, Wiberg's bond orders (both in intrinsic atomic orbitals) and frontier levels are ωB97M-V's in SMD. Atoms are numbered by their lines in that point's own structure, and angles are in degrees.", "free_energies": "A free energy adds to each method's energy the zero-point and thermal terms of a rigid rotor and harmonic oscillator, with Grimme's free-rotor entropy for soft modes, at 1 mol/L. Each state is the lowest arrangement that was found for it, with no symmetry number or entropy of conformers, so values are for one bond. Changes of conformer and of hydrogen bonds, the moves of protons away from an intermediate's centre or within the reactants' and products' complexes, and a metal's uptake of water are all taken to be fast.", "barriers_and_rates": "The barrier is the largest rise in free energy along the path, from the separate reactants, their complex, or any intermediate that is reached before that rise's top. B3LYP-D4, with estimated thermal terms, judges which minima off the path are so reached. But where such a minimum seemed deep enough to raise the barrier, and its way in lay within about 30 kJ/mol of that top, ωB97M-V at 25 °C settles it for all methods. Every method's barrier is along the path that is lowest by ωB97M-V, which needn't be its own lowest. Rates are Eyring's, with no tunnelling or recrossing. The continuum is that of pure water at 25 °C at every temperature, which is a rough stand-in for a hot or concentrated bath, and its own entropy is counted in the energy. Bringing molecules together costs a gas's entropy here, so a barrier from the separate reactants probably grows too fast with temperature, by roughly 15 kJ/mol in 100 K, and these rates give no reliable activation energy."}, "known_errors": "These calculations missed their check against measurements, in every method. On 31 measured rates of molecules in water, ωB97M-V's barriers are 13 kJ/mol (17%) off on average, which is over a hundredfold in rate. It orders 49 of 53 clearly different pairs of molecules' rates rightly, but its differences are about as far off as the measured ones are large. Against 19 etch rates of Si, Ge and their compounds, each taken as one site's barrier, it's 27 kJ/mol (30%) off, and orders only 16 of 21 clear pairs rightly, so it doesn't predict selectivities. Its 22 activation energies are 30 kJ/mol (51%) too low on average. No molecule tested an oxidation, fluoride's attack on Si, or any bond of Si or Ge but Si–O, and nothing tested HfO₂, ZrO₂, a low-k film or any III–V compound but AlN. In our own tests, three new searches in place of the one, with an earlier and less thorough way of following them up, moved 102 barriers by 4 kJ/mol (6%) on average, 13 of them by over 10, and by at most 26. Converging and vibrating the structures again in a triple-zeta basis on every atom moved 21 smaller cases' barriers by 1.2 kJ/mol (1.4%) on average, and by at most 4. The forces leave out the grid's response. Adding it, on a finer grid, moved 34 structures' free energies by 0.3 kJ/mol on average (0.4% of a typical barrier), and by at most 3.", "separate_reactants": {"about": "The zero of every level is the cluster alone at 1 mol/L, and the etchant together with its waters at 13.8 mol/L, which is pure water's 55.3 shared among such clusters, each in the continuum.", "cluster": {"centre": "Si2", "centre's_charge": 2.02, "centre's_neighbours": [{"atoms": "Si2–F3", "group": "F, which leaves", "length_ang": 1.608, "bond_order": 0.62, "charge": -0.58, "hydrogen_bonds_accepted": 0}, {"atoms": "Si2–O1", "group": "OH", "length_ang": 1.622, "bond_order": 0.77, "charge": -0.91, "hydrogen_bonds_accepted": 0, "angle_from_the_leaving_atom": 109}, {"atoms": "Si2–O4", "group": "O(Si)", "length_ang": 1.606, "bond_order": 0.75, "charge": -1.02, "hydrogen_bonds_accepted": 0, "angle_from_the_leaving_atom": 107}, {"atoms": "Si2–O6", "group": "O(Si)", "length_ang": 1.603, "bond_order": 0.75, "charge": -1.02, "hydrogen_bonds_accepted": 0, "angle_from_the_leaving_atom": 107}], "highest_filled_eV": -11.228, "lowest_empty_eV": 0.647}, "etchant_with_its_waters": {"molecules": "4 H₂O", "highest_filled_eV": -11.552}}, "mechanism": "associative: the centre takes a new group, and the bond breaks afterwards", "lowest_path_found": [{"point": "the reactants' complex", "molecules": "Si₃H₇O₃F + 4 H₂O", "free_energy_at_25_C_kJ_per_mol": {"ωB97M-V": 15.0, "PBE0-D3(BJ)": 9.2, "r²SCAN-D4": 9.7, "LC-ωPBE-D3(BJ)": 12.4, "ωB97M-V in C-PCM": 20.2}, "energy_without_thermal_terms_by_ωB97M-V_kJ_per_mol": -37.5, "centre": "Si2", "centre's_charge": 2.01, "centre's_neighbours": [{"atoms": "Si2–F7", "group": "F, which leaves", "length_ang": 1.61, "bond_order": 0.62, "charge": -0.58, "hydrogen_bonds_accepted": 0}, {"atoms": "Si2–O1", "group": "OH", "length_ang": 1.614, "bond_order": 0.79, "charge": -0.92, "hydrogen_bonds_accepted": 1, "angle_from_the_leaving_atom": 109}, {"atoms": "Si2–O3", "group": "O(Si)", "length_ang": 1.61, "bond_order": 0.74, "charge": -1.02, "hydrogen_bonds_accepted": 0, "angle_from_the_leaving_atom": 107}, {"atoms": "Si2–O5", "group": "O(Si)", "length_ang": 1.605, "bond_order": 0.75, "charge": -1.02, "hydrogen_bonds_accepted": 0, "angle_from_the_leaving_atom": 106}]}, {"point": "saddle 1", "what": "Between the two ends of its descents, Si2–O10 forms.", "unstable_mode_per_cm": "132i", "that_mode_mostly_changes": ["Si2–O10"], "free_energy_at_25_C_kJ_per_mol": {"ωB97M-V": 37.8, "PBE0-D3(BJ)": 45.0, "r²SCAN-D4": 37.6, "LC-ωPBE-D3(BJ)": 44.9, "ωB97M-V in C-PCM": 41.6}, "energy_without_thermal_terms_by_ωB97M-V_kJ_per_mol": -13.9, "centre": "Si2", "centre's_charge": 1.95, "centre's_neighbours": [{"atoms": "Si2–F7", "group": "F, which leaves", "length_ang": 1.655, "bond_order": 0.55, "charge": -0.61, "hydrogen_bonds_accepted": 0}, {"atoms": "Si2–O1", "group": "OH", "length_ang": 1.621, "bond_order": 0.8, "charge": -0.92, "hydrogen_bonds_accepted": 0, "angle_from_the_leaving_atom": 97}, {"atoms": "Si2–O3", "group": "O(Si)", "length_ang": 1.629, "bond_order": 0.71, "charge": -1.02, "hydrogen_bonds_accepted": 0, "angle_from_the_leaving_atom": 99}, {"atoms": "Si2–O5", "group": "O(Si)", "length_ang": 1.629, "bond_order": 0.71, "charge": -1.02, "hydrogen_bonds_accepted": 0, "angle_from_the_leaving_atom": 99}, {"atoms": "Si2–O10", "group": "OH₂", "length_ang": 2.369, "bond_order": 0.18, "charge": -0.76, "hydrogen_bonds_accepted": 0, "angle_from_the_leaving_atom": 177}]}, {"point": "intermediate 1", "what": "an adduct", "molecules": "Si₃H₉O₄F + 3 H₂O", "free_energy_at_25_C_kJ_per_mol": {"ωB97M-V": 31.1, "PBE0-D3(BJ)": 34.2, "r²SCAN-D4": 27.0, "LC-ωPBE-D3(BJ)": 32.0, "ωB97M-V in C-PCM": 35.0}, "energy_without_thermal_terms_by_ωB97M-V_kJ_per_mol": -25.9, "centre": "Si2", "centre's_charge": 1.92, "centre's_neighbours": [{"atoms": "Si2–F7", "group": "F, which leaves", "length_ang": 1.719, "bond_order": 0.49, "charge": -0.63, "hydrogen_bonds_accepted": 0}, {"atoms": "Si2–O1", "group": "OH", "length_ang": 1.675, "bond_order": 0.69, "charge": -0.88, "hydrogen_bonds_accepted": 1, "angle_from_the_leaving_atom": 92}, {"atoms": "Si2–O3", "group": "O(Si)", "length_ang": 1.652, "bond_order": 0.69, "charge": -1.02, "hydrogen_bonds_accepted": 0, "angle_from_the_leaving_atom": 93}, {"atoms": "Si2–O5", "group": "O(Si)", "length_ang": 1.652, "bond_order": 0.69, "charge": -1.02, "hydrogen_bonds_accepted": 0, "angle_from_the_leaving_atom": 93}, {"atoms": "Si2–O11", "group": "OH₂", "length_ang": 1.861, "bond_order": 0.42, "charge": -0.72, "hydrogen_bonds_accepted": 0, "angle_from_the_leaving_atom": 180}], "imaginary_modes_counted_as_real_per_cm": ["62i"]}, {"point": "saddle 2", "what": "Between the two ends of its descents, H19 moves from O11 to O9, H20 moves from O1 to O8 and H25 moves from O8 to O11.", "unstable_mode_per_cm": "528i", "that_mode_mostly_changes": ["O11–H19", "O9–H19"], "free_energy_at_25_C_kJ_per_mol": {"ωB97M-V": 58.1, "PBE0-D3(BJ)": 53.9, "r²SCAN-D4": 42.7, "LC-ωPBE-D3(BJ)": 54.9, "ωB97M-V in C-PCM": 66.8}, "energy_without_thermal_terms_by_ωB97M-V_kJ_per_mol": 5.9, "centre": "Si2", "centre's_charge": 1.9, "centre's_neighbours": [{"atoms": "Si2–F7", "group": "F, which leaves", "length_ang": 1.772, "bond_order": 0.45, "charge": -0.64, "hydrogen_bonds_accepted": 0}, {"atoms": "Si2–O1", "group": "OH", "length_ang": 1.738, "bond_order": 0.57, "charge": -0.89, "hydrogen_bonds_accepted": 1, "angle_from_the_leaving_atom": 177}, {"atoms": "Si2–O3", "group": "O(Si)", "length_ang": 1.671, "bond_order": 0.67, "charge": -1.02, "hydrogen_bonds_accepted": 0, "angle_from_the_leaving_atom": 89}, {"atoms": "Si2–O5", "group": "O(Si)", "length_ang": 1.668, "bond_order": 0.67, "charge": -1.02, "hydrogen_bonds_accepted": 0, "angle_from_the_leaving_atom": 89}, {"atoms": "Si2–O10", "group": "OH", "length_ang": 1.698, "bond_order": 0.65, "charge": -0.85, "hydrogen_bonds_accepted": 1, "angle_from_the_leaving_atom": 87}], "other_changing_bonds": [{"atoms": "O8–H25", "length_ang": 1.558, "bond_order": 0.18}, {"atoms": "O9–H19", "length_ang": 1.197, "bond_order": 0.43}, {"atoms": "O11–H19", "length_ang": 1.219, "bond_order": 0.41}, {"atoms": "O11–H25", "length_ang": 1.024, "bond_order": 0.66}], "other_imaginary_modes_counted_as_real_per_cm": ["5i"]}, {"point": "intermediate 2", "what": "an adduct", "molecules": "Si₃H₈O₄F⁻ + H₃O⁺ + 2 H₂O", "free_energy_at_25_C_kJ_per_mol": {"ωB97M-V": 53.1, "PBE0-D3(BJ)": 49.9, "r²SCAN-D4": 41.3, "LC-ωPBE-D3(BJ)": 52.1, "ωB97M-V in C-PCM": 60.3}, "energy_without_thermal_terms_by_ωB97M-V_kJ_per_mol": -16.6, "centre": "Si2", "centre's_charge": 1.91, "centre's_neighbours": [{"atoms": "Si2–F7", "group": "F, which leaves", "length_ang": 1.746, "bond_order": 0.48, "charge": -0.65, "hydrogen_bonds_accepted": 0}, {"atoms": "Si2–O1", "group": "OH", "length_ang": 1.685, "bond_order": 0.68, "charge": -0.88, "hydrogen_bonds_accepted": 1, "angle_from_the_leaving_atom": 90}, {"atoms": "Si2–O3", "group": "O(Si)", "length_ang": 1.668, "bond_order": 0.66, "charge": -1.01, "hydrogen_bonds_accepted": 0, "angle_from_the_leaving_atom": 90}, {"atoms": "Si2–O5", "group": "O(Si)", "length_ang": 1.768, "bond_order": 0.51, "charge": -0.99, "hydrogen_bonds_accepted": 1, "angle_from_the_leaving_atom": 180}, {"atoms": "Si2–O8", "group": "OH", "length_ang": 1.685, "bond_order": 0.68, "charge": -0.88, "hydrogen_bonds_accepted": 1, "angle_from_the_leaving_atom": 90}]}, {"point": "saddle 3", "what": "Between the two ends of its descents, Si2–F7 breaks, H19 moves from O8 to O10 and H24 moves from O10 to F7.", "unstable_mode_per_cm": "167i", "that_mode_mostly_changes": ["Si2–F7", "F7–H24"], "free_energy_at_25_C_kJ_per_mol": {"ωB97M-V": 64.7, "PBE0-D3(BJ)": 63.3, "r²SCAN-D4": 54.8, "LC-ωPBE-D3(BJ)": 62.4, "ωB97M-V in C-PCM": 76.2}, "energy_without_thermal_terms_by_ωB97M-V_kJ_per_mol": 7.2, "centre": "Si2", "centre's_charge": 1.9, "centre's_neighbours": [{"atoms": "Si2–F7", "group": "F, which leaves", "length_ang": 2.118, "bond_order": 0.24, "charge": -0.62, "hydrogen_bonds_accepted": 1}, {"atoms": "Si2–O1", "group": "OH", "length_ang": 1.648, "bond_order": 0.75, "charge": -0.91, "hydrogen_bonds_accepted": 0, "angle_from_the_leaving_atom": 82}, {"atoms": "Si2–O3", "group": "O(Si)", "length_ang": 1.646, "bond_order": 0.69, "charge": -1.02, "hydrogen_bonds_accepted": 0, "angle_from_the_leaving_atom": 83}, {"atoms": "Si2–O5", "group": "O(Si)", "length_ang": 1.675, "bond_order": 0.63, "charge": -1.03, "hydrogen_bonds_accepted": 0, "angle_from_the_leaving_atom": 178}, {"atoms": "Si2–O11", "group": "OH", "length_ang": 1.666, "bond_order": 0.69, "charge": -0.88, "hydrogen_bonds_accepted": 1, "angle_from_the_leaving_atom": 82}], "other_changing_bonds": [{"atoms": "F7–H24", "length_ang": 1.316, "bond_order": 0.26}, {"atoms": "O8–H19", "length_ang": 1.469, "bond_order": 0.22}, {"atoms": "O10–H19", "length_ang": 1.048, "bond_order": 0.61}, {"atoms": "O10–H24", "length_ang": 1.078, "bond_order": 0.56}]}, {"point": "the products' complex", "molecules": "Si₃H₈O₄ + HF + 3 H₂O", "free_energy_at_25_C_kJ_per_mol": {"ωB97M-V": 30.2, "PBE0-D3(BJ)": 22.0, "r²SCAN-D4": 18.0, "LC-ωPBE-D3(BJ)": 25.5, "ωB97M-V in C-PCM": 36.2}, "energy_without_thermal_terms_by_ωB97M-V_kJ_per_mol": -18.0, "centre": "Si2", "centre's_charge": 1.94, "centre's_neighbours": [{"atoms": "Si2–F7", "group": "FH, which leaves", "length_ang": 3.615, "bond_order": 0, "charge": -0.58, "hydrogen_bonds_accepted": 2}, {"atoms": "Si2–O1", "group": "OH", "length_ang": 1.63, "bond_order": 0.77, "charge": -0.93, "hydrogen_bonds_accepted": 0}, {"atoms": "Si2–O3", "group": "O(Si)", "length_ang": 1.622, "bond_order": 0.73, "charge": -1.02, "hydrogen_bonds_accepted": 0}, {"atoms": "Si2–O5", "group": "O(Si)", "length_ang": 1.62, "bond_order": 0.72, "charge": -1.02, "hydrogen_bonds_accepted": 0}, {"atoms": "Si2–O9", "group": "OH", "length_ang": 1.637, "bond_order": 0.74, "charge": -0.91, "hydrogen_bonds_accepted": 1}]}], "barrier": {"at_25_C_kJ_per_mol": {"ωB97M-V": 64.7, "PBE0-D3(BJ)": 63.3, "r²SCAN-D4": 54.8, "LC-ωPBE-D3(BJ)": 62.4, "ωB97M-V in C-PCM": 76.2}, "range_over_the_methods_kJ_per_mol": 21.4, "that_range_as_percent_of_ωB97M-V's_barrier": 33, "by_ωB97M-V_it_runs": "from the separate reactants to saddle 3", "its_parts_by_ωB97M-V_kJ_per_mol": {"energy_in_a_vacuum": 36.0, "the_continuum": -28.9, "zero_point_energy": 5.8, "thermal_enthalpy": -4.9, "minus_T_times_entropy": 56.5}, "the_same_rise_by_the_structures'_B3LYP-D4_kJ_per_mol": 68.0}, "rates": [{"celsius": 25, "barrier_by_ωB97M-V_kJ_per_mol": 64.7, "log10_of_the_rate_per_second_in_pure_water": {"ωB97M-V": 1.5, "PBE0-D3(BJ)": 1.7, "r²SCAN-D4": 3.2, "LC-ωPBE-D3(BJ)": 1.9, "ωB97M-V in C-PCM": -0.6}}, {"celsius": 80, "barrier_by_ωB97M-V_kJ_per_mol": 75.2, "log10_of_the_rate_per_second_in_pure_water": {"ωB97M-V": 1.7, "PBE0-D3(BJ)": 1.9, "r²SCAN-D4": 3.2, "LC-ωPBE-D3(BJ)": 2.1, "ωB97M-V in C-PCM": 0.0}}, {"celsius": 160, "barrier_by_ωB97M-V_kJ_per_mol": 90.7, "log10_of_the_rate_per_second_in_pure_water": {"ωB97M-V": 2.0, "PBE0-D3(BJ)": 2.2, "r²SCAN-D4": 3.2, "LC-ωPBE-D3(BJ)": 2.3, "ωB97M-V in C-PCM": 0.6}}], "another_path": {"mechanism": "associative: the centre takes a new group, and the bond breaks afterwards", "points": ["the reactants' complex", "saddle 1", "intermediate 1", {"point": "saddle 4", "what": "Between the two ends of its descents, Si2–F7 breaks, H20 moves from O8 to O9, H22 moves from O9 to O10 and H23 moves from O10 to F7.", "unstable_mode_per_cm": "147i", "that_mode_mostly_changes": ["Si2–F7", "F7–H23"], "free_energy_at_25_C_kJ_per_mol": {"ωB97M-V": 73.4, "PBE0-D3(BJ)": 74.3, "r²SCAN-D4": 63.5, "LC-ωPBE-D3(BJ)": 73.4, "ωB97M-V in C-PCM": 86.8}, "energy_without_thermal_terms_by_ωB97M-V_kJ_per_mol": 16.6, "centre": "Si2", "centre's_charge": 1.9, "centre's_neighbours": [{"atoms": "Si2–F7", "group": "F, which leaves", "length_ang": 2.046, "bond_order": 0.27, "charge": -0.61, "hydrogen_bonds_accepted": 1}, {"atoms": "Si2–O1", "group": "OH", "length_ang": 1.658, "bond_order": 0.73, "charge": -0.91, "hydrogen_bonds_accepted": 0, "angle_from_the_leaving_atom": 82}, {"atoms": "Si2–O3", "group": "O(Si)", "length_ang": 1.651, "bond_order": 0.68, "charge": -1.01, "hydrogen_bonds_accepted": 0, "angle_from_the_leaving_atom": 84}, {"atoms": "Si2–O5", "group": "O(Si)", "length_ang": 1.691, "bond_order": 0.62, "charge": -1.04, "hydrogen_bonds_accepted": 0, "angle_from_the_leaving_atom": 177}, {"atoms": "Si2–O8", "group": "OH", "length_ang": 1.663, "bond_order": 0.7, "charge": -0.89, "hydrogen_bonds_accepted": 1, "angle_from_the_leaving_atom": 83}], "other_changing_bonds": [{"atoms": "F7–H23", "length_ang": 1.355, "bond_order": 0.24}, {"atoms": "O9–H22", "length_ang": 1.463, "bond_order": 0.23}, {"atoms": "O10–H22", "length_ang": 1.053, "bond_order": 0.6}, {"atoms": "O10–H23", "length_ang": 1.061, "bond_order": 0.59}]}, "the products' complex"], "barrier_at_25_C_kJ_per_mol": {"ωB97M-V": 73.4, "PBE0-D3(BJ)": 74.3, "r²SCAN-D4": 63.5, "LC-ωPBE-D3(BJ)": 73.4, "ωB97M-V in C-PCM": 86.8}}, "net_reaction": {"about": "That bond's reaction with the neutral reagent, between separate molecules in the continuum with no explicit water, each at 1 mol/L but for water, which is pure. Against eight measured equilibria, ωB97M-V's net reactions are 28 kJ/mol (109%) too favourable for the four in which HF replaces a borate's OH, and 6 (47%) off on average for the rest. Against the NBS tables (Wagman et al., J. Phys. Chem. Ref. Data 11, Suppl. 2, 1982), ωB97M-V in SMD hydrates a lone HF 14 kJ/mol (43%) too weakly, and a water 4 kJ/mol (16%) too strongly, which by itself makes the side with HF too high.", "smiles": "O + O[Si](F)(O[SiH3])O[SiH3] >> F + O[Si](O)(O[SiH3])O[SiH3]", "free_energy_at_25_C_kJ_per_mol": {"ωB97M-V": 30.9, "PBE0-D3(BJ)": 29.8, "r²SCAN-D4": 32.9, "LC-ωPBE-D3(BJ)": 29.9, "CCSD(T)": 32.2, "ωB97M-V in C-PCM": 28.4}, "energy_without_thermal_terms_by_ωB97M-V_kJ_per_mol": 40.3}, "other_saddles_or_held_points": {"about": "These are the structures' own B3LYP-D4 energies, with no thermal terms, above the reactants' complex. None is on the paths above.", "list": [{"between": ["intermediate 2", "an adduct"], "is_a_saddle": true, "energy_kJ_per_mol": 44.4, "changing_bonds_ang": ["O–H 1.24", "O–H 1.17"]}, {"between": ["intermediate 1", "an adduct"], "is_a_saddle": true, "energy_kJ_per_mol": 56.1, "changing_bonds_ang": ["O–H 1.56", "O–H 1.02", "O–H 1.21", "O–H 1.56", "O–H 1.02", "O–H 1.21"]}, {"between": ["the reactants' complex", "intermediate 2"], "is_a_saddle": true, "energy_kJ_per_mol": 62.8, "changing_bonds_ang": ["O–H 1.18", "O–H 1.24", "O–H 1.02", "O–H 1.57"]}]}, "starts_in_the_search": 9129, "series": ["Si–F, with OH or OSiH₃ on the centre, in which what changes is the number of OSiH₃ groups on the centre", "Si(OSiH₃)₂(OH)–F with each etchant"], "structures_ang": {"the separate cluster": ["O -0.036 1.935 1.683", "Si -0.696 0.693 0.876", "F -2.232 0.541 1.327", "O 0.033 -0.699 1.204", "Si 0.593 -2.206 0.819", "O -0.705 1.048 -0.687", "Si 0.006 1.162 -2.175", "H 0.151 1.854 2.631", "H -0.295 -3.216 1.436", "H 1.966 -2.336 1.355", "H 0.599 -2.362 -0.654", "H 0.377 2.574 -2.418", "H -0.974 0.709 -3.186", "H 1.213 0.304 -2.208"], "the reactants' complex": ["O 0.055 1.538 1.244", "Si -1.299 1.184 0.440", "O -1.029 0.962 -1.132", "Si -1.175 0.079 -2.519", "O -2.052 -0.059 1.121", "Si -2.293 -1.627 1.571", "F -2.308 2.432 0.563", "O 1.349 -0.647 2.386", "O 2.112 2.429 -0.055", "O 1.487 -1.798 -0.101", "O 2.669 0.222 -1.512", "H 0.605 -2.097 -0.368", "H -1.387 -1.346 -2.175", "H -2.326 0.590 -3.298", "H 0.074 0.238 -3.296", "H -3.741 -1.914 1.479", "H -1.536 -2.522 0.664", "H -1.825 -1.805 2.964", "H 0.861 0.166 2.129", "H 0.819 -1.055 3.088", "H 2.334 1.659 -0.647", "H 0.843 1.937 0.744", "H 2.291 0.251 -2.404", "H 1.379 -1.458 0.821", "H 2.198 -0.521 -1.054", "H 1.894 3.161 -0.653"], "saddle 1": ["O -0.874 -1.261 -0.460", "Si 0.482 -1.024 0.397", "O 0.342 -0.630 1.972", "Si 0.459 -1.302 3.472", "O 1.805 -0.471 -0.376", "Si 3.212 -1.015 -1.041", "F 0.908 -2.615 0.558", "O -2.712 1.656 0.911", "O -2.491 0.600 -1.634", "O -0.023 1.286 0.243", "O -0.284 2.014 -2.467", "H -1.425 -0.535 -0.838", "H -0.525 -2.402 3.623", "H 0.170 -0.236 4.458", "H 1.826 -1.832 3.694", "H 3.901 0.153 -1.634", "H 2.929 -2.018 -2.096", "H 4.071 -1.627 0.002", "H -3.027 0.985 1.536", "H -2.864 1.267 0.022", "H -3.099 0.266 -2.310", "H -1.826 1.155 -2.103", "H -0.925 1.472 0.590", "H -0.043 1.597 -0.686", "H -0.297 2.945 -2.740", "H 0.311 1.572 -3.094"], "intermediate 1": ["O 0.373 1.475 -0.022", "Si -0.220 0.030 -0.627", "O -1.599 -0.615 0.013", "Si -3.208 -0.525 -0.333", "O 0.697 -0.826 -1.702", "Si 0.798 -0.920 -3.344", "F -1.077 0.841 -1.877", "O 3.315 -0.478 0.734", "O -0.121 2.206 2.602", "O -0.124 -0.446 3.171", "O 0.704 -0.852 0.727", "H 0.116 2.245 -0.552", "H -3.495 -1.068 -1.683", "H -3.698 0.872 -0.250", "H -3.912 -1.347 0.680", "H -0.482 -1.382 -3.932", "H 1.859 -1.908 -3.654", "H 1.168 0.389 -3.935", "H 3.529 0.393 0.362", "H 3.771 -1.110 0.156", "H 0.115 2.012 1.664", "H 0.643 2.677 2.966", "H -1.032 -0.754 3.318", "H -0.185 0.543 3.114", "H 1.699 -0.720 0.733", "H 0.365 -0.734 1.673"], "saddle 2": ["O 0.554 -0.833 -1.046", "Si -0.751 0.163 -0.478", "O -1.615 0.024 -1.902", "Si -3.056 0.627 -2.416", "O -1.016 -0.915 0.767", "Si -2.073 -0.967 2.025", "F -2.035 1.195 0.177", "O 2.101 -2.133 0.648", "O 2.856 1.607 -0.191", "O 0.294 1.490 -0.299", "O 3.647 -0.163 1.251", "H 0.996 -0.512 -1.844", "H -4.187 0.155 -1.580", "H -3.059 2.111 -2.449", "H -3.257 0.129 -3.800", "H -3.483 -0.996 1.565", "H -1.884 0.172 2.957", "H -1.794 -2.226 2.762", "H 3.251 0.733 0.526", "H 1.483 -1.670 0.005", "H 3.217 1.473 -1.084", "H 1.840 1.548 -0.267", "H 1.535 -2.433 1.376", "H -0.135 2.295 0.028", "H 3.043 -0.974 1.089", "H 3.529 0.100 2.179"], "intermediate 2": ["O 1.797 -0.184 -0.138", "Si 0.387 0.544 -0.705", "O -0.264 0.077 -2.169", "Si -0.123 0.544 -3.739", "O -0.586 -0.684 0.115", "Si -1.634 -1.744 -0.601", "F 1.349 1.759 -1.509", "O -0.360 1.753 0.201", "O -0.796 1.698 2.881", "O -0.321 -0.803 2.632", "O 2.220 -1.025 2.415", "H 2.159 -0.779 1.455", "H -1.034 -0.321 -4.528", "H 1.263 0.362 -4.238", "H -0.528 1.959 -3.922", "H -2.765 -1.062 -1.275", "H -2.186 -2.561 0.511", "H -0.960 -2.658 -1.554", "H 2.597 0.277 -0.433", "H -0.029 2.637 -0.020", "H -0.708 1.807 1.899", "H -0.526 0.168 2.892", "H -1.718 1.913 3.089", "H -0.476 -0.803 1.605", "H 0.694 -0.934 2.705", "H 2.547 -1.938 2.434"], "saddle 3": ["O 1.069 1.474 -2.526", "Si 0.552 0.513 -1.291", "O -0.646 1.093 -0.322", "Si -2.228 0.686 -0.108", "O -0.342 -0.564 -2.211", "Si -0.407 -2.151 -2.595", "F 1.747 1.841 -0.153", "O -0.055 0.154 3.075", "O 0.329 -1.982 1.481", "O 0.993 2.220 2.087", "O 1.576 -0.608 -0.606", "H 1.615 2.218 -2.233", "H -3.031 1.030 -1.307", "H -2.376 -0.761 0.180", "H -2.724 1.467 1.050", "H -1.555 -2.355 -3.513", "H 0.838 -2.592 -3.276", "H -0.606 -2.990 -1.386", "H 0.553 1.352 2.479", "H -1.006 0.272 3.224", "H 0.035 -0.649 2.489", "H -0.499 -2.348 1.134", "H 1.762 2.438 2.641", "H 1.334 2.046 1.080", "H 0.776 -1.589 0.698", "H 2.297 -0.214 -0.091"], "the products' complex": ["O -1.644 -0.762 -1.017", "Si -0.056 -0.844 -0.664", "O 0.544 -2.099 -1.498", "Si 1.315 -3.555 -1.449", "O 0.181 -1.104 0.917", "Si 0.964 -1.130 2.360", "F -2.632 1.672 -0.354", "O -0.778 2.383 -2.288", "O 0.712 0.543 -1.071", "O 1.060 2.191 1.115", "O -1.505 2.152 1.660", "H -2.114 0.068 -0.777", "H 1.813 -3.813 -0.076", "H 0.364 -4.619 -1.846", "H 2.450 -3.520 -2.399", "H 0.918 -2.510 2.897", "H 2.375 -0.712 2.186", "H 0.279 -0.211 3.299", "H -1.092 2.171 -3.181", "H -1.559 2.265 -1.707", "H 0.212 1.205 -1.630", "H -2.112 1.892 0.598", "H 1.078 1.647 0.293", "H 1.377 3.069 0.852", "H -1.640 1.431 2.298", "H -0.510 2.190 1.481"], "saddle 4": ["O 2.206 0.935 -1.380", "Si 1.027 0.190 -0.484", "O 0.224 -1.112 -1.105", "Si -0.918 -1.445 -2.239", "O 2.112 -0.668 0.488", "Si 2.148 -2.175 1.117", "F -0.199 1.274 -1.713", "O 0.242 1.030 0.717", "O -2.408 1.138 1.060", "O -2.415 2.105 -1.242", "O 1.128 0.634 3.263", "H 1.850 1.549 -2.039", "H -2.232 -0.854 -1.889", "H -0.508 -0.982 -3.587", "H -1.061 -2.921 -2.269", "H 3.212 -2.218 2.151", "H 0.855 -2.541 1.754", "H 2.460 -3.193 0.080", "H 0.615 0.880 1.622", "H -1.419 1.013 1.011", "H -2.786 0.246 1.106", "H -2.565 1.702 -0.281", "H -1.446 1.760 -1.497", "H -3.052 1.684 -1.848", "H 2.096 0.639 3.336", "H 0.834 1.332 3.868"]}, "run_times": ["search by a learned potential (OrbMol-v2) plus a model of solvation (26 atoms): 607 s on 32 vCPUs (AMD EPYC).", "convergence of saddles, with the descents to their ends, by B3LYP-D4 in C-PCM water, in PySCF, 7 runs (26 atoms): 352 to 737 s each on 8 vCPUs (AMD EPYC).", "relaxation of the lowest candidates by B3LYP-D4 in C-PCM water, in PySCF, 4 runs (26 atoms): 384 to 467 s each on 8 vCPUs (AMD EPYC, Intel Xeon).", "vibrations by B3LYP-D4 in C-PCM water, in PySCF, 10 runs (14 to 26 atoms): 130 to 1,184 s each on 16 vCPUs (AMD EPYC, Intel Xeon).", "search by a learned potential (OrbMol-v2) plus a model of solvation, 3 runs (12 to 15 atoms): 109 to 287 s each on 16 vCPUs (AMD EPYC).", "relaxation of the lowest candidates by B3LYP-D4 in C-PCM water, in PySCF, 5 runs (2 to 15 atoms): 12 to 327 s each on 4 vCPUs (AMD EPYC, Intel Xeon).", "vibrations by B3LYP-D4 in C-PCM water, in PySCF, 3 runs (2 to 12 atoms): 7 to 235 s each on 4 vCPUs (AMD EPYC, Intel Xeon).", "search by a learned potential (OrbMol-v2) plus a model of solvation, 2 runs (2 to 3 atoms): 10 to 11 s each on 4 vCPUs (AMD EPYC).", "def2-TZVPD single points in PySCF, in four functionals in SMD water, and in ωB97M-V also in C-PCM and a vacuum, 13 runs (2 to 26 atoms): 11 to 1,198 s each on 4 vCPUs (AMD EPYC, Intel Xeon)."]}